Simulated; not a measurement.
{"series": "Guests making the same hops into vacancies of amorphous Ir₄₅Ta₅₅, in which only the guest changes", "guest": "K", "host": "amorphous Ir₄₅Ta₅₅", "what": "One K atom on a site of Ir or Ta, hopping into a vacancy of that site's element beside it. A real glass needn't diffuse by vacancies, which can close up, above all when it's warm.", "method": "Plane-wave PAW DFT in our DFT code, in neutral cells at the host's own lattice, with a Gaussian smearing of 0.1 eV and no vibrational terms. r²SCAN relaxed the atoms to about 0.025 eV/Å, and ran climbing-image elastic bands to 0.06, at the one k-point (¼, ¼, ¼) and without the program's default test that a top has only one unstable direction. Its energies are single points with a search for lower electronic states, on a shifted 2×2×2 mesh, with a smooth cutoff centred on 570 eV, and are extrapolated to no smearing. PBEsol and RPBE have the same structures, scaled to the host's volume in that functional, with no relaxation or search of their own, so a very low barrier can come out negative. They start from r²SCAN's state, or for a foreign guest from V to Ni afresh, with a moment on it.", "search": "The learned potential PET-MAD-S 1.6 tried 24 random vacancies, each with up to three of its nearest like atoms. 20 stayed open at both ends of a hop with a barrier, and each took its easiest such hop. r²SCAN ran 12 of them for the host's own atom, and these are among those that it confirmed. So they aren't a fair sample of all its sites, and probably favour that atom over a guest. A guest starts from that atom's band. The potential also relaxed three bowed paths for it, and r²SCAN ran the lowest that went another way, if that was about as low. Other neighbours' hops, and the vacancy's way back round the guest, weren't tried.", "definitions": "The substitution energy is that of exchanging a host atom for the guest, with both elements as reservoirs. It and the binding count from any lower state to which the host relaxed once its atom was put back (host_settled_by_eV). A vacancy's formation energy is against its own element too. The binding is positive where the guest makes the vacancy cheaper to form. The barrier is the path's top over its start. The activation over the host's own atom is the guest's barrier, less that atom's on the same hop and less the binding. An element's reference is its crystal, relaxed in each functional: body-centred cubic K; face-centred cubic Ir; body-centred cubic Ta. A rate is (kT/h) exp(−barrier/kT), with that prefactor assumed, for a guest that is already at the start. It ignores the hop back, and so is no rate of diffusion. Neighbours lie within 0.45 Å of the sum of the two covalent radii. Charges and volumes are Bader's, and are null where the program warned of unstable basins at or beside the guest, and for Be, whose charges proved erratic. Moments are Hirshfeld's, and in a host that is otherwise no magnet a small one on the cell alone may be an artefact. atoms_near lists those within 3.6 Å of the guest, by their x, y and z from it in Å. band is at the one k-point, and gives each image's distance of the guest from its start in Å, and its energy in eV. Of the other bands, an unfinished one was usually stopped as too high, so its top is no saddle, and one to no well ends under 0.05 eV below its top. band's_warnings are the program's own codes. estimated_change_at_a_relaxed_volume_eV comes from the pressures and the bulk modulus, and isn't included in any value.", "lab_check": "This missed its check. In 14 cases in glasses of metals alone, changes between guests in the main method's mean activation over the host's own atom were set against those in measured activation energies of diffusion (Hahn et al., 1987; Dörner and Mehrer, 1991; Sharma et al., 1994; Faupel et al., 2003). They were off by a mean of 0.28 eV, or 99% of their measured size, and 3 of the 6 over 0.3 eV had the right sign. No barrier, binding, substitution energy or vacancy's energy was checked by itself.", "known_errors": "Sites differ, and one guest's barriers in one host scatter by a median 60% of their mean. A missed path leaves a barrier too high. Twice as many bowed paths from another seed moved 48 barriers by a mean of 0.000 eV (0.0% of their mean size). Going from the one k-point to the mesh moved 1309 barriers of voids and vacancies by a mean of 0.05 eV (5% of their mean size), and a 3×3×3 mesh then moved 16 voids' barriers by a mean of 0.02 eV (1% of their mean size). VASP's r²SCAN, on the same structures, differed from 23 barriers by a mean of 0.005 eV (0.5% of their mean size). The test of a top's order left 13 voids' barriers unchanged, 12 of them in metallic glasses. Three more, in trial cells of nitrides, gave no comparison, as the repeat found a lower start. No larger cell was tried.", "the_host": {"cells": "3 periodic cells with no surface, chosen from four or five for a low energy and no strong Bragg peak, though so small a cell can be partly ordered or demixed. Learned potentials quenched them from the melt (NEP89, under 1 GPa, at about 40 and 100 K/ps; PET-MAD-S 1.6 at about 70 K/ps). The learned PET-MAD-S 1.6 annealed each briefly and kept whichever of 630 or more local disturbances, swaps of unlike atoms among them, lowered it, and r²SCAN relaxed it to about zero stress. Such a glass can still settle further, and a deposited film can be more porous, less pure or crystalline.", "atoms_in_a_cell": {"Ir": 45, "Ta": 55}, "in_r²SCAN_without_spin": {"density_g_cm3": 18.39, "one_cell's_rough_bulk_modulus_GPa": 260, "states_at_the_Fermi_level_per_eV_and_atom": 0.63, "mean_Bader_charges_e": {"Ir": -1.43, "Ta": 1.17}}}, "over_the_hops": {"on_Ir_sites": {"substitution_energy_eV": {"count": 2, "mean": {"r²SCAN": 6.72, "PBEsol": 6.42, "RPBE": 6.71}, "r²SCAN's_range": [6.41, 7.03], "r²SCAN's_standard_error": 0.31, "methods'_agreement_beyond_0.05_eV": {"on_each_member's_sign": {"agree": 2, "disagree": 0}, "on_each_pair's_order": {"agree": 1, "disagree": 0}}}, "binding_to_the_vacancy_eV": null, "barrier_eV": null, "activation_over_the_host's_own_atom_eV": null}, "on_Ta_sites": {"substitution_energy_eV": {"count": 2, "mean": {"r²SCAN": 6.06, "PBEsol": 5.98, "RPBE": 6.13}, "r²SCAN's_range": [5.45, 6.66], "r²SCAN's_standard_error": 0.6, "methods'_agreement_beyond_0.05_eV": {"on_each_member's_sign": {"agree": 2, "disagree": 0}, "on_each_pair's_order": {"agree": 1, "disagree": 0}}}, "binding_to_the_vacancy_eV": null, "barrier_eV": null, "activation_over_the_host's_own_atom_eV": null}}, "hops": [{"hop": 1, "cell": 1, "between_sites_of": "Ta", "no_barrier": "From both sites the guest relaxed to within 1 Å of one place, so it makes no hop between them.", "left_the_site": "With no vacancy beside it, the guest slid 1.1 Å off the site.", "no_binding": "The guest's places with and without the vacancy are 1.2 Å apart, so the difference between two sites might count as binding.", "doubts": ["At the start, the guest lies over 1 Å from its place in the hop of the host's own atom."], "substitution_energy_eV": {"r²SCAN": 5.45, "PBEsol": 5.51, "RPBE": 5.57}, "barrier_of_the_host's_own_atom_eV": {"r²SCAN": 0.3, "PBEsol": 0.21, "RPBE": 0.27}, "vacancy's_formation_energy_with_no_guest_eV": {"r²SCAN": 1.76, "PBEsol": 1.9, "RPBE": 1.63}, "in_r²SCAN": {"with_no_vacancy": {"distance_from_the_site_Å": 1.1, "neighbours": {"Ir": {"count": 6, "shortest_Å": 2.88, "mean_Å": 3.25}, "Ta": {"count": 9, "shortest_Å": 2.84, "mean_Å": 3.32}}, "charge_e": 0.56, "volume_Å³": 14.5, "moment_μB": 0.0}, "at_the_start": {"neighbours": {"Ir": {"count": 12, "shortest_Å": 2.68, "mean_Å": 3.42}, "Ta": {"count": 6, "shortest_Å": 3.01, "mean_Å": 3.45}}, "charge_e": 0.63, "volume_Å³": 15.1, "moment_μB": 0.0, "atoms_near": "Ir 1.01 2.47 -0.26; Ir 1.44 -2.56 0.36; Ta -1.08 -2.61 -1.03; Ta -1.53 -1.99 1.80; Ta 3.12 0.64 0.30; Ir -1.49 2.90 0.35; Ir -0.50 2.31 -2.31; Ir -3.11 -1.10 -0.24; Ta -2.73 0.69 1.82; Ir 2.61 0.47 -2.39; Ir -1.55 -1.07 -3.04; Ir -0.39 1.97 2.98"}}}, {"hop": 2, "cell": 1, "between_sites_of": "Ta", "no_barrier": "From both sites the guest relaxed to within 1 Å of one place, so it makes no hop between them.", "no_binding": "The guest's places with and without the vacancy are 1.5 Å apart, so the difference between two sites might count as binding.", "doubts": ["At the start, the guest lies over 1 Å from its place in the hop of the host's own atom."], "substitution_energy_eV": {"r²SCAN": 6.66, "PBEsol": 6.45, "RPBE": 6.69}, "barrier_of_the_host's_own_atom_eV": {"r²SCAN": 0.8, "PBEsol": 0.68, "RPBE": 0.75}, "vacancy's_formation_energy_with_no_guest_eV": {"r²SCAN": 2.48, "PBEsol": 2.58, "RPBE": 2.29}, "in_r²SCAN": {"with_no_vacancy": {"distance_from_the_site_Å": 0.6, "neighbours": {"Ir": {"count": 5, "shortest_Å": 2.74, "mean_Å": 3.1}, "Ta": {"count": 10, "shortest_Å": 2.65, "mean_Å": 3.21}}, "charge_e": 0.49, "volume_Å³": 13.0, "moment_μB": 0.0}, "at_the_start": {"neighbours": {"Ir": {"count": 7, "shortest_Å": 2.93, "mean_Å": 3.22}, "Ta": {"count": 8, "shortest_Å": 3.02, "mean_Å": 3.32}}, "charge_e": 0.6, "volume_Å³": 14.6, "moment_μB": 0.0, "atoms_near": "Ir 0.26 0.60 2.86; Ir 1.87 -2.31 0.04; Ir 0.00 1.25 -2.72; Ta 2.65 0.09 1.44; Ta -2.24 1.54 1.41; Ta -2.52 0.40 -1.72; Ir 2.63 1.24 -1.22; Ir -0.95 -1.38 -2.81; Ta -1.77 -1.40 2.51; Ta 2.20 -1.10 -2.31; Ta -1.08 3.18 -0.96; Ta -2.46 -2.43 -0.55; Ir -0.66 -3.28 1.08"}}}, {"hop": 3, "cell": 2, "between_sites_of": "Ir", "no_barrier": "From both sites the guest relaxed to within 1 Å of one place, so it makes no hop between them.", "no_binding": "The guest's places with and without the vacancy are 1.3 Å apart, so the difference between two sites might count as binding.", "doubts": ["At the start, the guest lies over 1 Å from its place in the hop of the host's own atom."], "substitution_energy_eV": {"r²SCAN": 7.03, "PBEsol": 6.71, "RPBE": 7.02}, "barrier_of_the_host's_own_atom_eV": {"r²SCAN": 1.31, "PBEsol": 1.44, "RPBE": 1.19}, "vacancy's_formation_energy_with_no_guest_eV": {"r²SCAN": 3.1, "PBEsol": 3.02, "RPBE": 2.92}, "in_r²SCAN": {"with_no_vacancy": {"distance_from_the_site_Å": 0.2, "neighbours": {"Ir": {"count": 7, "shortest_Å": 2.72, "mean_Å": 3.02}, "Ta": {"count": 8, "shortest_Å": 2.67, "mean_Å": 3.17}}, "charge_e": 0.47, "volume_Å³": 12.3, "moment_μB": 0.0}, "at_the_start": {"neighbours": {"Ir": {"count": 7, "shortest_Å": 3.11, "mean_Å": 3.46}, "Ta": {"count": 11, "shortest_Å": 2.77, "mean_Å": 3.38}}, "charge_e": 0.54, "volume_Å³": 14.7, "moment_μB": 0.0, "atoms_near": "Ta 0.49 2.50 -1.09; Ta 2.02 -0.47 1.90; Ta -0.03 -2.79 0.70; Ta -2.15 -0.68 -1.86; Ir 0.61 2.60 1.59; Ir -2.53 -1.43 1.41; Ta -3.18 0.93 0.80; Ir -1.82 1.80 -2.31; Ir -0.54 -1.47 3.08; Ir 2.51 1.27 -2.09; Ta 0.26 0.13 -3.51; Ta 2.49 -1.43 -2.11"}}}, {"hop": 4, "cell": 3, "between_sites_of": "Ir", "no_barrier": "From both sites the guest relaxed to within 1 Å of one place, so it makes no hop between them.", "no_binding": "The guest's places with and without the vacancy are 1.2 Å apart, so the difference between two sites might count as binding.", "doubts": ["At the start, the guest lies over 1 Å from its place in the hop of the host's own atom."], "substitution_energy_eV": {"r²SCAN": 6.41, "PBEsol": 6.13, "RPBE": 6.39}, "barrier_of_the_host's_own_atom_eV": {"r²SCAN": 0.81, "PBEsol": 0.84, "RPBE": 0.77}, "vacancy's_formation_energy_with_no_guest_eV": {"r²SCAN": 2.31, "PBEsol": 2.32, "RPBE": 2.15}, "in_r²SCAN": {"with_no_vacancy": {"distance_from_the_site_Å": 0.5, "neighbours": {"Ir": {"count": 4, "shortest_Å": 2.7, "mean_Å": 2.91}, "Ta": {"count": 11, "shortest_Å": 2.91, "mean_Å": 3.34}}, "charge_e": 0.49, "volume_Å³": 13.3, "moment_μB": 0.0}, "at_the_start": {"neighbours": {"Ir": {"count": 5, "shortest_Å": 2.6, "mean_Å": 3.22}, "Ta": {"count": 10, "shortest_Å": 2.75, "mean_Å": 3.33}}, "charge_e": 0.54, "volume_Å³": 14.2, "moment_μB": 0.0, "atoms_near": "Ir -1.72 -0.21 -1.94; Ta -1.10 -2.17 1.29; Ta 2.92 0.14 0.22; Ta 0.00 1.98 -2.18; Ir -0.70 0.26 2.94; Ta 1.36 1.73 2.12; Ir 1.71 2.81 -0.27; Ta 1.60 -1.51 2.46; Ir 2.39 0.87 -2.21; Ta -0.64 -2.79 -2.09; Ta -2.63 2.30 -0.81"}}}], "run_times": ["r²SCAN relaxations and elastic bands in our DFT code, for a hop into a vacancy, 3 runs (99 atoms): 33 to 50 s each on one H200.", "searches for lower electronic states, and single points in r²SCAN, PBEsol and RPBE, in our DFT code, 6 runs (99 to 100 atoms): 58 to 162 s each on one H200.", "a search for paths on the learned potential PET-MAD-S 1.6, 4 runs (99 atoms): 44 to 70 s each on 4 vCPUs (AMD EPYC, Intel Xeon).", "r²SCAN relaxations and elastic bands in our DFT code, for a hop into a vacancy, 5 runs (99 atoms): 25 to 38 s each on one H100.", "searches for lower electronic states, and single points in r²SCAN, PBEsol and RPBE, in our DFT code, 9 runs (99 to 100 atoms): 60 to 88 s each on one H100.", "r²SCAN relaxations in our DFT code, of a guest on the host's site, 4 runs (100 atoms): 458 to 816 s each on 8 vCPUs (AMD EPYC 9755).", "r²SCAN relaxation of an element's crystal in our DFT code, 3 runs (1 atoms): 9 to 21 s each on 8 vCPUs (AMD EPYC, AMD EPYC 9755).", "PBEsol relaxation of an element's crystal in our DFT code, 3 runs (1 atoms): 7 to 16 s each on 8 vCPUs (AMD EPYC, AMD EPYC 9755).", "RPBE relaxation of an element's crystal in our DFT code, 3 runs (1 atoms): 7 to 20 s each on 8 vCPUs (AMD EPYC, AMD EPYC 9755)."]}